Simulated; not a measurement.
{"formula": "RhIrPt2", "space_group": "P4/nmm", "property": "Bader charges", "method": {"name": "r²SCAN, with Bader's analysis of the density", "program": "our DFT code", "known_error": "In our tests on over 100 crystals, our DFT code's and VASP's mean charges of an element differed by 0.01 e in the median, and by about 0.3 e at most, in perchlorates, where our DFT code's match a calculation with all the electrons."}, "notes": ["A Bader charge is not an oxidation state: in a salt it's usually smaller, and in an alloy it also counts how the atoms share the space.", "Our own script averages the atoms' charges, and gives any maximum of the density on a bond between two like atoms of a non-metal or metalloid to those atoms.", "Electrons between the atoms, as in an electride, count as an atom's unless the density has a maximum there.", "The values leave out spin–orbit coupling."], "values": {"mean_charges_e": {"Rh": 0.23, "Ir": 0.06, "Pt": -0.14}, "mean_basin_volumes_Å3": {"Rh": 13.1, "Ir": 14.4, "Pt": 15.5}}, "structure": {"origin_choice": 2, "cell": {"a": 3.871, "c": 7.806}, "sites": [["Rh", "2c", 0.25, 0.25, 0.2387], ["Ir", "2a", 0.75, 0.25, 0], ["Pt", "2b", 0.75, 0.25, 0.5], ["Pt", "2c", 0.25, 0.25, 0.7578]], "relaxed_in": "r²SCAN", "starting_structure": "a calculated one from the Alexandria database"}, "ground_state": {"method": "r²SCAN", "program": "our DFT code", "energy_above_hull_meV_per_atom": 11, "magnetic_order": "none"}, "run_times": {"this_property": ["Our DFT code, r²SCAN single point with Bader charges (8 atoms, 810 k-points): 43 s on 4 vCPUs (Intel Xeon)."]}}